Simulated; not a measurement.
{"formula": "La3MnCo8", "space_group": "R3m", "property": "orbital make-up of the electronic states", "method": {"name": "r²SCAN, with Löwdin's projections of the states", "program": "our DFT code", "known_error": "In our tests on 61 crystals, our DFT code and VASP agreed within 0.05 eV on a centre and 1 point on a share nine times in ten, but another choice of orbitals often changes a share by 10 to 60% of itself, and typically moves a centre by 0.1 eV, or by 0.3 for an early metal's d and 0.7 for a metal's p."}, "notes": ["Our DFT code projects the states on free atoms' orbitals, made orthogonal by Löwdin's method, and our own script averages over energy, so counts and shares are approximate.", "A shell's centre is the mean energy of the middle 80% of its filled states, over all its element's atoms, and its marks are the means around their 10% and 90% points. Its count includes its share of the bonds, so a formally empty shell has one too.", "Energies are from the Fermi level, and states are counted down to −12 eV, or −17 for La 5d. A shell may have gaps between its marks, so its centre is a mean and needn't be a level. Weight in a distant band can pull a mark far out, and the centre too.", "Densities of states are of both spins, and are converged to about 5%, except beside narrow peaks and in dips. Those at the Fermi level are averaged over about 0.1 eV, so beside a steep edge they take in its tail.", "The rest of the states lies in shells that aren't named, such as most elements' outer s, or in no orbital, as between the atoms. Most metals' empty p shells aren't projected on, so their neighbours' counts and shares take in part of that weight.", "The d shell of La is wide enough to take in part of the neighbours' states, so its weight in the filled states and at the Fermi level can be too high.", "The f shell of La is empty in the free atom, so its count is mixed in from other states, and its weight in the filled states and at the Fermi level depends much on the projection.", "The remaining notes are on the crystal's structure and ground state.", "r²SCAN puts the magnetic metals Cr, Fe and Co too low in energy beside many of their compounds, so one that has been made can seem unstable, most of all where that element is among its competing phases.", "r²SCAN can give a metal moments that are too large, or that the real one lacks, and can choose the wrong order."], "values": {"filled_shells": {"La 5d": {"electrons_per_atom": 2.8, "centre_eV": -2.64, "lower_mark_eV": -4.8, "upper_mark_eV": -0.7}, "La 4f": {"electrons_per_atom": 0.3, "centre_eV": -1.74, "lower_mark_eV": -3.5, "upper_mark_eV": -0.4}, "Mn 3d": {"electrons_per_atom": 5.5, "centre_eV": -3.05, "lower_mark_eV": -4.3, "upper_mark_eV": -1.6}, "Co 3d": {"electrons_per_atom": 7.8, "centre_eV": -2.32, "lower_mark_eV": -3.9, "upper_mark_eV": -0.8}}, "states_at_the_fermi_level_per_eV_per_atom": 0.77, "mean_states_per_eV_per_atom_in_ranges_from_the_fermi_level": {"−1.5 to 0 eV": 1.1, "−0.3 to 0 eV": 0.66, "0 to 0.3 eV": 0.86, "0 to 1.5 eV": 0.94}, "shares_at_the_fermi_level_percent": {"Co 3d": 68, "La 5d": 13, "La 4f": 3, "Mn 3d": 2, "the rest": 14}, "states_at_the_fermi_level_per_eV_per_atom_of_its_element": {"La 5d": 0.4, "La 4f": 0.087, "Mn 3d": 0.21, "Co 3d": 0.78}}, "structure": {"cell": {"a": 4.957, "c": 26.856}, "sites": [["La", "3a", 0, 0, 0], ["La", "3a", 0, 0, 0.1245], ["La", "3a", 0, 0, 0.5076], ["Mn", "3a", 0, 0, 0.6218], ["Co", "3a", 0, 0, 0.3105], ["Co", "3a", 0, 0, 0.8146], ["Co", "9b", 0.1647, 0.8353, 0.9022], ["Co", "9b", 0.1661, 0.8339, 0.3944]], "relaxed_in": "r²SCAN", "starting_structure": "a guess, made by putting other elements into a known structure and scaling its cell"}, "ground_state": {"method": "r²SCAN", "program": "our DFT code", "energy_above_hull_meV_per_atom": 147, "magnetic_order": "antiferromagnetic"}, "notes_on_the_results": {"notes": ["Within 1.5 eV of the Fermi level the density of states, per eV and atom and averaged over about 0.1 eV, is highest (1.78) at −1.40 eV. Within 1.5 eV of the Fermi level it is lowest (0.49) at −0.30 eV."]}, "run_times": {"this_property": ["Our DFT code, r²SCAN single point with density of states (24 atoms, 8×8×8 k-mesh, 15×15×15 k-mesh for the density of states, spin-polarised): 23 min on 16 vCPUs (Intel Xeon)."]}}